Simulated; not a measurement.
{"formula": "Fe3Al2Si4", "space_group": "Cmcm", "property": "electron–phonon coupling and superconductivity", "method": {"name": "Harmonic phonons and their coupling to the electrons by linear response in r²SCAN, without spin–orbit coupling, and then the isotropic Eliashberg equations, with an assumed μ* of 0.13, the conventional value (arXiv:cond-mat/9604124), which we take at the phonons' root mean square energy", "program": "dft", "known_error": "In our tests on 39 superconductors it gave 0.3 to 5.5 times the measured transition temperature, and typically 1.3 times, on 20 its λ was typically 1.5 times the value inferred from experiment, and a few metals that hardly superconduct, or don't, got transitions of up to 12 K."}, "notes": ["The mesh of phonons stands for a supercell 12 Å wide. The electrons' smearing of 0.4 eV, with which the phonons were calculated, can hide a weak charge-density wave. For the sums over the Fermi surface, the phonons and their coupling were interpolated onto a much denser mesh.", "A transition temperature of zero means that none was found down to 0.1 K.", "The remaining notes are on the crystal's structure and ground state.", "r²SCAN puts the magnetic metals Cr, Fe and Co too low in energy beside many of their compounds, so one that has been made can seem unstable, most of all where that element is among its competing phases."], "caution": "Some of these results are doubtful; see the notes after them.", "structure": {"cell": {"a": 3.626, "b": 12.121, "c": 9.977}, "sites": [["Fe", "4c", 0, 0.1471, 0.25], ["Fe", "8f", 0, 0.35, 0.1258], ["Al", "8f", 0, 0.4425, 0.6097], ["Si", "4c", 0, 0.7585, 0.25], ["Si", "4c", 0, 0.9539, 0.25], ["Si", "8f", 0, 0.1809, 0.0134]], "relaxed_in": "r²SCAN", "starting_structure": "a measured one from the Crystallography Open Database"}, "values": {"electron_phonon_coupling_lambda": 0.18, "lambda_by_the_element_that_moves": {"Fe": 0.07, "Al": 0.04, "Si": 0.07}, "three_lowest_branches_share_of_lambda_percent": 13, "most_strongly_coupled_share_of_the_zone_that_gives_half_of_lambda_percent": 33, "superconducting_temperature_K": 0.0, "superconducting_temperature_at_other_mu_star_K": {"0.10": 0, "0.16": 0}, "superconducting_temperature_anisotropic_K": 0.0, "sommerfeld_coefficient_with_phonon_enhancement_mJ_per_K2_per_mol_of_formula_units": 4.1, "states_of_both_spins_at_fermi_level_per_eV_per_atom": 0.16, "plasma_energy_eV": 3.2, "root_mean_square_fermi_speed_1e6_m_per_s": 0.54, "coupling_weighted_logarithmic_mean_phonon_energy_meV": 29, "coupling_weighted_root_mean_square_phonon_energy_meV": 33, "lambda_times_mean_square_phonon_energy_meV2": 200, "phonon_energy_below_which_half_of_lambda_lies_meV": 27, "highest_phonon_energy_meV": 62}, "ground_state": {"method": "r²SCAN", "program": "dft", "energy_above_hull_meV_per_atom": 26, "magnetic_order": "none"}, "notes_on_the_results": {"notes": ["With an eighth of the points on the mesh for the Fermi surface, λ comes out within 1%. The full mesh's density of states is within 3% of the converged one. The phonons' own mesh wasn't refined. At q = (0, 0, 0.5), q = (0, 1, 0), q = (0.5, 0.5, 0) and q = (0.5, 0.5, 0.5) in the reciprocal axes of the cell that is given, where a distortion would double the primitive cell, the phonons are merely interpolated, so an instability there could be missed."]}, "run_times": {"this_property": ["r²SCAN single point (18 atoms, 81 k-points): 19 s on 4 vCPUs (Intel Xeon).", "r²SCAN single point (18 atoms, 432 k-points): 19 s on 16 vCPUs (Intel Xeon).", "r²SCAN relaxation (18 atoms, 160 k-points, 4 steps): 19 s on 16 vCPUs (Intel Xeon).", "r²SCAN DFPT electron–phonon coupling with its ground state, Boltzmann resistivity and Eliashberg equations (18 atoms, 270 k-points, 10-point q-mesh, 5,120-point fine k- and q-mesh): 5.5 h on 60 vCPUs (Intel Xeon).", "Together these used 332 vCPU-hours."]}}